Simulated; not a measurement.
{"formula": "Na4AuTl", "space_group": "Fmmm", "property": "surface energy and work function", "of": {"face": "(0 1 0)", "terminations": ["half a plane of Na, with 2 Au at 0.81 Å beneath it as cut", "half a plane of Na, with Na2Tl2 at 1.63 Å beneath it as cut"]}, "method": {"name": "r²SCAN on a slab", "program": "dft", "known_error": "In our r²SCAN tests, work functions were 0.2 eV too low on average and up to 0.7 (37 faces of 16 crystals), and five elements' mean surface energies within 21% of measurement; compounds' are untested."}, "notes": ["The surface stress is rough: in our test on one face of a metal, it went from 0.8 to 1.9 N/m with the mesh and the thickness.", "The cut leaves half of one plane on each side, and a face that ends in a whole plane can have very different values.", "The slab's two sides differ, so its energy and stress are their means, and any pair of numbers is in the order of the terminations.", "The slab is bare and stoichiometric. A learned potential (PET-OMat) chose its cut and starting positions, from which r²SCAN relaxed it, with its middle held. A reconstruction may have been missed, and no other thickness was tried.", "The values leave out spin–orbit coupling."], "caution": "Some of these results are doubtful; see the notes after them.", "values": {"mean_surface_energy_J_per_m2": 0.37, "work_function_eV": [2.62, 2.59], "mean_tensile_surface_stress_averaged_over_directions_N_per_m": 0.3, "outer_atoms_move_out_from_slab_middle_A": [{"Na": {"least": -0.38, "greatest": -0.02}}, {"Na": -0.25}]}, "structure": {"cell": {"a": 5.485, "b": 9.877, "c": 23.288}, "sites": [["Na", "8h", 0, 0.164, 0], ["Na", "8i", 0, 0, 0.2949], ["Na", "16m", 0, 0.1676, 0.138], ["Au", "8f", 0.25, 0.25, 0.25], ["Tl", "8i", 0, 0, 0.4343]], "relaxed_in": "r²SCAN", "starting_structure": "a calculated one from the Materials Project", "slab": {"atoms": 72, "thickness_A": 14.8, "surface_cell": {"a": 10.97, "b": 11.96, "gamma": 103.3}}}, "ground_state": {"method": "r²SCAN", "program": "dft", "energy_above_hull_meV_per_atom": 1, "magnetic_order": "none"}, "notes_on_the_results": {"notes": ["Relaxing forms new Na–Na bonds of 3.39 Å in place of severed ones.", "It moves Na atoms by up to 1.8 Å, so the values are of a face that has rearranged, and may no longer end as it was cut.", "The atoms of so soft a crystal can stay where the learned potential left them, with forces under the limit, so the outer atoms' moves are unsure.", "The cut breaks 18.0 Na–Na (3.19 to 3.64 Å), 14.9 Na–Tl (3.62 to 3.69 Å) and 7.8 Na–Au (3.01 to 3.06 Å) bonds per nm², for the two new faces together.", "Another cut of this face gives 0.45 J/m², as the mean of its two sides.", "Another cut of this face gives 0.5 J/m²."]}, "run_times": {"this_property": ["The learned potential PET-OMat, first guess at the structure, which DFT may not use (12 atoms): 15 s on 4 vCPUs (AMD EPYC).", "The learned potential PET-OMat, screening and relaxations of candidate slabs, 3 runs (at most 112 atoms): from 37 s (1 face) to 7.2 min (13 faces) on 16 vCPUs, summing to 9.3 min.", "r²SCAN relaxation in a fixed cell, 7 runs (cell with vacuum): from 13 s (12 atoms, 49 k-points, 4 steps) to 10 min (72 atoms, 16 k-points, 5 steps) on 16 vCPUs, summing to 14 min.", "r²SCAN single point, 11 runs: from 13 s (12 atoms, 100 k-points, cell with vacuum) to 3.6 min (72 atoms, 25 k-points, cell with vacuum) on 16 vCPUs, summing to 12 min.", "r²SCAN single point (12 atoms, 100 k-points, cell with vacuum): 35 s on 4 vCPUs (AMD EPYC).", "Together these used 9.5 vCPU-hours.", "These runs were for 7 cuts of its faces together."]}}